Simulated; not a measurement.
{"formula": "Al7S10", "space_group": "R32", "property": "spin–orbit splittings at the band edges", "method": {"name": "r²SCAN with spin–orbit coupling", "program": "dft", "known_error": "In our tests on 11 semiconductors with no atom heavier than tellurium, r²SCAN's split-off energies were typically 5% under the measured ones (in Carrier and Wei, arXiv:cond-mat/0403409), while its gaps are usually too narrow, and its spin splittings have had only one test against measurement (Sakano et al., arXiv:1205.3005)."}, "notes": ["The bands, and so the gap, were made self-consistent with spin–orbit coupling, with no atom moved.", "Coordinates of k are in the reciprocal axes of the conventional cell.", "The remaining notes are on the crystal's structure and ground state.", "The gap in r²SCAN is typically 20 to 30% too narrow, by our tests."], "values": {"r²SCAN_gap_without_the_coupling_eV": 3.09, "r²SCAN_gap_with_the_coupling_eV": 3.09, "valence_top_at": "near k = (0, 0, 1)", "conduction_bottom_at": "near k = (0, 0, 0.75)", "valence_spin_splitting_meV": 5, "conduction_spin_splitting_meV": 4}, "structure": {"cell": {"a": 12.859, "c": 16.184}, "sites": [["Al", "6c", 0, 0, 0.0795], ["Al", "18f", 0.0087, 0.5931, 0.7491], ["Al", "18f", 0.0771, 0.8832, 0.273], ["S", "6c", 0, 0, 0.3213], ["S", "9d", 0.4255, 0, 0], ["S", "9e", 0.8112, 0, 0.5], ["S", "18f", 0.0325, 0.5694, 0.387], ["S", "18f", 0.0694, 0.1884, 0.135]], "relaxed_in": "r²SCAN", "starting_structure": "a guess, made by putting other elements into another crystal's structure, and relaxing or resizing it with learned potentials"}, "ground_state": {"method": "r²SCAN", "program": "dft", "energy_above_hull_meV_per_atom": 10, "magnetic_order": "none"}, "notes_on_the_results": {"notes": ["Without the coupling, neither edge is a threefold level that lies clear of the other bands, so no split-off energy is given.", "Spins at the valence edge: the band's two branches lie 4.6 meV apart. The edge lies 0.194 Å⁻¹ from the zone-boundary point k = (0, 0, 1.5), where time reversal makes them meet, and 122 meV higher than the band there. That is more than the splitting, so the edge has been moved by something else, and no linear coefficient describes it.", "Spins at the conduction edge: the band's two branches lie 4.1 meV apart. The edge is a valley away from the k-points at which time reversal makes them meet, so it has no linear coefficient."]}, "run_times": {"this_property": ["r²SCAN+SOC single point with band energies (34 atoms, 3×3×3 k-mesh, with a search for the band edges over many further k-points): 2.0 min on 16 vCPUs (AMD EPYC)."]}}